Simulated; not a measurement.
{"formula": "CaCu", "space_group": "Pnma", "property": "Bader charges", "method": {"name": "r²SCAN, with Bader's analysis of the density", "program": "our DFT code", "known_error": "In our tests on over 100 crystals, our DFT code's and VASP's mean charges of an element differed by 0.01 e in the median, and by about 0.3 e at most, in perchlorates, where our DFT code's match a calculation with all the electrons."}, "notes": ["A Bader charge is not an oxidation state: in a salt it's usually smaller, and in an alloy it also counts how the atoms share the space.", "Our own script averages the atoms' charges, and gives any maximum of the density on a bond between two like atoms of a non-metal or metalloid to those atoms.", "Electrons between the atoms, as in an electride, count as an atom's unless the density has a maximum there."], "values": {"mean_charges_e": {"Ca": 1.3, "Cu": -1.3}, "mean_basin_volumes_Å3": {"Ca": 16.3, "Cu": 30.9}}, "structure": {"cell": {"a": 38.776, "b": 4.211, "c": 5.777}, "sites": [["Ca", "4c", 0.0358, 0.25, 0.1236], ["Ca", "4c", 0.1359, 0.25, 0.3773], ["Ca", "4c", 0.2358, 0.25, 0.6362], ["Ca", "4c", 0.336, 0.25, 0.3831], ["Ca", "4c", 0.436, 0.25, 0.1239], ["Cu", "4c", 0.0057, 0.25, 0.6002], ["Cu", "4c", 0.1058, 0.25, 0.9006], ["Cu", "4c", 0.2058, 0.25, 0.1583], ["Cu", "4c", 0.3057, 0.25, 0.8593], ["Cu", "4c", 0.4057, 0.25, 0.6014]], "relaxed_in": "r²SCAN", "starting_structure": "a calculated one from the Materials Project"}, "ground_state": {"method": "r²SCAN", "program": "our DFT code", "energy_above_hull_meV_per_atom": 0, "magnetic_order": "none"}, "run_times": {"this_property": ["Our DFT code, r²SCAN single point with Bader charges (40 atoms, 96 k-points): 1.9 min on 16 vCPUs (AMD EPYC)."]}}